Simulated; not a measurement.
{"formula": "YCr(PO4)2", "space_group": "P-3m1", "property": "effective masses", "method": {"name": "r²SCAN+U without spin–orbit coupling or phonons, as the bare bands' conductivity masses, averaged over each edge's carriers at 300 K", "program": "The DFT code and BoltzTraP2 26.3.1"}, "notes": ["A carrier's mass is the harmonic mean over directions.", "The distance to the next band is the least at one k-point, among the states within 0.1 eV of the edge.", "The masses are averaged over magnetic domains.", "The moments are held in their order, which a real crystal may have lost at 300 K. Another order, even of nearly the same energy, can halve or double a heavy mass.", "Values are capped at 50 mₑ. A heavier mass is only rough, and the interpolation's noise can make it far too light.", "These masses can depend strongly on the U, and with the same U two codes differed by a quarter in one of our tests. Real carriers in such a crystal may hop as small polarons, which are left out.", "The remaining notes are on the crystal's structure and ground state.", "In our tests on oxides, the gap in r²SCAN with a U missed measured ones by 0.5 eV on average, and was about as often too wide as too narrow.", "r²SCAN+U can choose the wrong magnetic order, or give one to a crystal that really has none."], "caution": "Some of these results are doubtful; see the notes after them.", "values": {"electron_mass_mₑ": 6.9, "electron_masses_by_direction_mₑ": {"in the ab plane": 4.9, "along c": 41}, "electron_density_of_states_mass_mₑ": 11, "effective_density_of_conduction_states_at_300_K_per_cm3": 9e+20, "distance_to_the_next_conduction_band_of_its_spin_eV": 0.04, "hole_mass_mₑ": 6.8, "hole_masses_by_direction_mₑ": {"in the ab plane": 4.7, "along c": "over 50"}, "hole_density_of_states_mass_mₑ": 12, "effective_density_of_valence_states_at_300_K_per_cm3": 9.9e+20, "distance_to_the_next_valence_band_of_its_spin_eV": 0.09}, "structure": {"cell": {"a": 5.059, "c": 6.425}, "sites": [["Y", "1a", 0, 0, 0], ["Cr", "1b", 0, 0, 0.5], ["P", "2d", "1/3", "2/3", 0.2234], ["O", "2d", "1/3", "2/3", 0.9874], ["O", "6i", 0.1669, 0.8331, 0.2977]], "relaxed_in": "r²SCAN+U (U = 1 eV on Cr)", "starting_structure": "a calculated one from the Alexandria database"}, "ground_state": {"method": "r²SCAN+U", "program": "dft", "energy_above_hull_meV_per_atom": 101, "magnetic_order": "antiferromagnetic"}, "notes_on_the_results": {"notes": ["Holes: 4.65 mₑ in the ab plane and 87 along c, with a harmonic mean of 6.80. Their density-of-states mass, with all bands and valleys, is 11.6 mₑ. At the edge's own wavevector, the next band of its spin lies 0.23 eV lower. Among the states within 0.1 eV of the edge, that vertical distance falls to about 0.09 eV.", "The magnetic cell is twice as large as the crystal's primitive cell. That folds the bands, so the next band can be the same one, brought from another wavevector."], "on_the_method": {"known_error": "We have no test on magnets or on bands as narrow as its electrons' and holes', whose masses depend strongly on the functional and the U, and whose real carriers often hop as small polarons."}}, "run_times": {"this_property": ["r²SCAN+U single point with band energies, 6 runs (24 atoms, 144 k-points, spin-polarised): from 20 s (bands at 1 k-point) to 89 s (bands at 320 k-points) on 16 vCPUs (AMD EPYC), summing to 5.7 min.", "BoltzTraP2, band interpolation and Boltzmann transport (24 atoms, 12 bands, 401 irreducible k-points): 8 s on 4 vCPUs (Intel Xeon).", "Together these used 92 vCPU-minutes."]}}